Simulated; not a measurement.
{"formula": "Mg3Pd2PtGa3", "space_group": "P-62m", "property": "electric field gradients and quadrupole couplings", "method": {"name": "r²SCAN", "program": "dft", "known_error": "In our tests on 74 crystals, 83 quadrupole couplings of various elements lay typically 10% from the measured ones, and within 25% four times in five, though small ones can be far off."}, "notes": ["Spin–orbit coupling is left out, which can move the gradients at and beside Pt. In our tests it moved some heavy elements' by next to nothing, and Bi's in Bi₂Se₃ by over half."], "caution": "Some of these results are doubtful; see the notes after them.", "values": {"sites": null}, "structure": {"cell": {"a": 6.786, "c": 3.818}, "sites": [["Mg", "3f", 0.4076, 0, 0], ["Pd", "2d", "1/3", "2/3", 0.5], ["Pt", "1a", 0, 0, 0], ["Ga", "3g", 0.7432, 0, 0.5]], "relaxed_in": "r²SCAN", "starting_structure": "a calculated one from the Open Quantum Materials Database"}, "ground_state": {"method": "r²SCAN", "program": "dft", "energy_above_hull_meV_per_atom": 37, "magnetic_order": "none"}, "notes_on_the_results": {"notes": ["The gradients are for atoms at rest. Vzz is the tensor's principal value of largest size, in 10²¹ V/m², and η its asymmetry. None is given as a value, since a gradient at Pt didn't settle.", "The gradient at Pt didn't settle, since its Vzz of about +2.90 changes by 0.95 on a coarser mesh of k-points.", "Vzz at other sites: Mg −0.32, Pd +1.52, Ga +3.59 (with η = 0.98, so of unsure sign).", "At another element's site that isn't called unsure, a coarser mesh of k-points may change the gradient by up to a quarter, or by 0.04 × 10²¹ V/m² where it is small."]}, "run_times": {"this_property": ["r²SCAN single point with electric field gradients (9 atoms, 3,024 k-points, 800 eV cutoff): 50 s on 16 vCPUs (AMD EPYC).", "r²SCAN single point with electric field gradients (9 atoms, 1,700 k-points, 800 eV cutoff): 1.8 min on 4 vCPUs (AMD EPYC).", "Together these used 21 vCPU-minutes."]}}